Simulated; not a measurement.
{"formula": "C8H16N2O4", "space_group": "P2_1", "property": "refractive index and optical absorption", "method": {"name": "r²SCAN+rVV10 by independent particles, moved to HSE06's gap, without excitons, local fields, phonons or spin–orbit coupling", "program": "dft", "known_error": "In our tests on three crystals of molecules or rare-gas atoms the refractive index was 6 to 9% too high, partly because their relaxed cells are denser than the measured ones."}, "notes": ["The onsets rest on HSE06's gap, which is too narrow in such crystals, and leave out excitons, which lower a real edge and so take back much of that error, or reverse it. In our two tests, that gap lay 0.3 and 0.4 eV above the measured edge of absorption.", "Coordinates of k are in the reciprocal axes of the conventional cell.", "The remaining notes are on the crystal's structure and ground state.", "In a crystal of molecules, the gap in r²SCAN+rVV10 was typically 35 to 45% narrower than by G₀W₀ in our tests."], "structure": {"cell": {"a": 5.389, "b": 6.179, "c": 15.234, "beta": 99.01}, "sites": [["C", "2a", 0.0348, 0, 0.2056], ["C", "2a", 0.0672, 0.6343, 0.4327], ["C", "2a", 0.171, 0.5282, 0.3556], ["C", "2a", 0.2093, 0.5593, 0.8538], ["C", "2a", 0.222, 0.4274, 0.9398], ["C", "2a", 0.2426, 0.7056, 0.2928], ["C", "2a", 0.3591, 0.6108, 0.2152], ["C", "2a", 0.3908, 0.3806, 0.3908], ["H", "2a", 0.022, 0.4299, 0.3174], ["H", "2a", 0.0133, 0.5117, 0.4776], ["H", "2a", 0.0433, 0.446, 0.9651], ["H", "2a", 0.0244, 0.8466, 0.8751], ["H", "2a", 0.0968, 0.2347, 0.59], ["H", "2a", 0.148, 0.25, 0.7466], ["H", "2a", 0.2116, 0.7362, 0.4707], ["H", "2a", 0.2448, 0.2567, 0.9242], ["H", "2a", 0.2876, 0.8905, 0.8316], ["H", "2a", 0.3151, 0.8195, 0.9374], ["H", "2a", 0.3312, 0.2646, 0.4375], ["H", "2a", 0.3838, 0.812, 0.3302], ["H", "2a", 0.3762, 0.528, 0.8234], ["H", "2a", 0.3553, 0.5341, 0.0587], ["H", "2a", 0.4593, 0.2905, 0.338], ["H", "2a", 0.4533, 0.975, 0.5737], ["O", "2a", 0.2182, 0.5807, 0.1423], ["O", "2a", 0.2306, 0.0965, 0.1983], ["O", "2a", 0.4239, 0.502, 0.0026], ["O", "2a", 0.4093, 0.0683, 0.7693], ["N", "2a", 0.0199, 0.8301, 0.259], ["N", "2a", 0.2061, 0.7919, 0.8762]], "relaxed_in": "r²SCAN+rVV10", "starting_structure": "a measured one from the Crystallography Open Database"}, "values": {"refractive_index_at_long_wavelengths": 1.57, "electronic_permittivity": 2.47, "refractive_index_at_589_nm": 1.59, "refractive_index_at_589_nm_by_polarisation": {"along b": 1.56, "at 21° from c": 1.57, "at 30° from a": 1.62}, "birefringence_at_long_wavelengths": 0.057, "birefringence_at_589_nm": 0.059, "abbe_number": 59, "onset_of_direct_absorption_at_1_per_μm_eV": 6.35, "onset_above_band_gap_eV": 0.15, "onset_of_direct_absorption_at_10_per_μm_eV": 6.48, "direct_absorption_at_589_nm_per_μm": 0, "efficiency_of_an_ideal_solar_cell_0.5_μm_thick_by_direct_absorption_percent": 0.0}, "ground_state": {"method": "r²SCAN+rVV10", "program": "dft", "energy_above_hull_meV_per_atom": 114, "magnetic_order": "none"}, "notes_on_the_results": {"notes": ["Every transition is moved up by 1.18 eV, which makes the least direct gap 6.35 eV, as in HSE06. The band gap in HSE06 is 6.20 eV, and without phonons nothing is absorbed between the two.", "The transition across r²SCAN+rVV10's least direct gap, at the zone-boundary point k = (0.5, 0, 0), is weak: its Kane energy 2|p|²/m is 0.57 eV, as a mean over polarisations. That is summed over the 2 transitions within about 0.03 eV of the lowest. The first transition at that point whose mean Kane energy is 1 eV or more lies 1.55 eV higher.", "Some polarisation reaches 1 per μm at 6.35 eV, and at 6.48 eV all of them do, a spread of 0.13 eV. The first polarisation lies along b and the last nearly perpendicular to the bc plane, 90° apart.", "Up to 13 eV, the mean ε₂, smoothed by 0.1 eV, has peaks of 1.1 at 6.6 eV, 1.4 at 7.8 eV, 1.5 at 9.7 eV and 1.9 at 10.6 eV."]}, "run_times": {"this_property": ["HSE06 single point with band energies (60 atoms, 18 k-points, bands at 6 k-points): 39 s on 16 vCPUs (AMD EPYC).", "r²SCAN+rVV10 single point with independent-particle optics (60 atoms, 40 k-points, 20-point k-mesh for the optics, 213 bands, k·p interpolation between the k-points): 46 s on 16 vCPUs (AMD EPYC).", "r²SCAN+rVV10 single point with independent-particle optics (60 atoms, 40 k-points, 1 k-point for the optics, 92 empty bands): 39 s on 16 vCPUs (AMD EPYC).", "Together these used 33 vCPU-minutes."]}}